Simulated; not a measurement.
{"formula": "KCdZn2(BO3)2F", "space_group": "P-31c", "property": "Bader charges", "method": {"name": "r²SCAN, with Bader's analysis of the density", "program": "our DFT code", "known_error": "In our tests on over 100 crystals, our DFT code's and VASP's mean charges of an element differed by 0.01 e in the median, and by about 0.3 e at most, in perchlorates, where our DFT code's match a calculation with all the electrons."}, "notes": ["A Bader charge is not an oxidation state: in a salt it's usually smaller, and in an alloy it also counts how the atoms share the space.", "Our own script averages the atoms' charges, and gives any maximum of the density on a bond between two like atoms of a non-metal or metalloid to those atoms.", "The remaining notes are on the crystal's structure and ground state.", "The gap in r²SCAN is typically 20 to 30% too narrow, by our tests."], "structure": {"cell": {"a": 5.026, "c": 15.094}, "sites": [["K", "2a", 0, 0, 0.25], ["Cd", "2b", 0, 0, 0], ["Zn", "4f", "1/3", "2/3", 0.1165], ["B", "4f", "1/3", "2/3", 0.5953], ["O", "12i", 0.0671, 0.3856, 0.5956], ["F", "2c", "1/3", "2/3", 0.25]], "relaxed_in": "r²SCAN", "starting_structure": "a measured one from the Crystallography Open Database"}, "values": {"mean_charges_e": {"K": 0.89, "Cd": 1.39, "Zn": 1.35, "B": 2.41, "O": -1.5, "F": -0.82}, "mean_basin_volumes_Å3": {"K": 19.7, "Cd": 13.9, "Zn": 10.5, "B": 1.7, "O": 14.8, "F": 16.0}}, "ground_state": {"method": "r²SCAN", "program": "our DFT code", "energy_above_hull_meV_per_atom": 0, "magnetic_order": "none"}, "run_times": {"this_property": ["Our DFT code, r²SCAN single point with Bader charges (26 atoms, 147 k-points): 16 s on 16 vCPUs (AMD EPYC)."]}}